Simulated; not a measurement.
{"formula": "Co4Ga", "space_group": "I4/m", "property": "surface energy and work function", "of": {"face": "(1 1 0)", "termination": "half a plane of Ga, with Co at 0.82 Å beneath it as cut"}, "method": {"name": "r²SCAN on a slab", "program": "dft", "known_error": "In our r²SCAN tests on four faces of Fe and Ni, work functions were 0.25 to 1.0 eV too low, and Fe's mean surface energy matched measurement; other magnets' are untested."}, "notes": ["The slab was started in the crystal's magnetic order, and no other was tried at the face.", "The surface stress is rough: in our test on one face of a metal, it went from 0.8 to 1.9 N/m with the mesh and the thickness.", "The moments are sizes, for each element's outermost atoms, however deep those lie. Each is within a sphere whose radius is about 0.4 of its atom's shortest bond, so a change in that bond at the face changes the value by that alone.", "The cut leaves half of one plane on each side, and a face that ends in a whole plane can have very different values.", "The cut breaks 41.8 Co–Ga (2.52 to 2.55 Å) and 27.9 Co–Co (2.53 to 2.57 Å) bonds per nm², for the two new faces together.", "The slab is bare and stoichiometric. A learned potential (PET-OMat) chose its cut and starting positions, from which r²SCAN relaxed it. A reconstruction may have been missed, and no other thickness was tried.", "The remaining notes are on the crystal's structure and ground state.", "r²SCAN puts the magnetic metals Cr, Fe and Co too low in energy beside many of their compounds, so one that has been made can seem unstable, most of all where that element is among its competing phases.", "r²SCAN can give a metal moments that are too large, or that the real one lacks, and can choose the wrong order."], "structure": {"cell": {"a": 5.612, "c": 3.616}, "sites": [["Co", "8h", 0.1959, 0.4032, 0], ["Ga", "2a", 0, 0, 0]], "relaxed_in": "r²SCAN", "starting_structure": "a guess, made by putting other elements into a known structure and scaling its cell", "slab": {"atoms": 30, "thickness_A": 11.9, "surface_cell": {"a": 4.36, "b": 6.72, "gamma": 78.3}}}, "values": {"surface_energy_J_per_m2": 2.16, "work_function_eV": 4.52, "tensile_surface_stress_averaged_over_directions_N_per_m": 2.4, "outer_atoms_move_out_from_slab_middle_A": {"Ga": -0.12}, "moment_within_spheres_of_topmost_atoms_μB": {"Co": 2.0}, "their_moment_within_spheres_in_the_crystal_μB": {"Co": 1.78}}, "ground_state": {"method": "r²SCAN", "program": "dft", "energy_above_hull_meV_per_atom": 44, "magnetic_order": "ferromagnetic"}, "notes_on_the_results": {"notes": ["Another cut of this face gives 2.16 J/m², as the mean of its two sides."]}, "run_times": {"this_property": ["The learned potential PET-OMat, first guess at the structure, which DFT may not use (5 atoms): 8 s on 4 vCPUs (AMD EPYC).", "The learned potential PET-OMat, screening and relaxations of candidate slabs, 3 runs (at most 96 atoms): from 23 s (1 face) to 2.1 min (15 faces) on 16 vCPUs, summing to 3.1 min.", "r²SCAN relaxation in a fixed cell, 5 runs (spin-polarised, cell with vacuum): from 61 s (15 atoms, 100 k-points, 6 steps) to 3.2 min (40 atoms, 45 k-points, 4 steps) on 16 vCPUs (AMD EPYC), summing to 11 min.", "r²SCAN single point, 10 runs (spin-polarised): from 39 s (5 atoms, 3,744 k-points) to 3.9 min (40 atoms, 91 k-points, cell with vacuum) on 16 vCPUs (AMD EPYC), summing to 18 min.", "Together these used 8.5 vCPU-hours.", "These runs were for 5 cuts of its faces together."]}}